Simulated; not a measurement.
{"formula": "CoFeAlSe4", "space_group": "P4_122", "property": "band gap", "method": {"name": "HSE06, without phonons or spin–orbit coupling", "program": "dft", "known_error": "In our tests on 44 magnetic insulators of 3d metals, HSE06 missed the measured gap, mostly an edge of absorption, by 0.7 eV on average, and was usually too wide."}, "notes": ["Whether the gap is direct is judged in the zone of the magnetic cell, which is twice as large as the crystal's primitive cell and folds its bands.", "If this gap lies between the filled and the empty d levels of Co, HSE06 may overstate it, since in pyrite it sets such levels over 1 eV farther apart than GW does (Zhang and Jiang, 2021, Front. Chem. 9, 747972).", "HSE06 can open a false gap in a magnetic chalcogenide, pnictide or intermetallic compound of V, Cr, Fe, Co or Ni that is really a metal, or make a real gap far too wide: in one of our tests three times the measured one.", "The remaining notes are on the crystal's structure and ground state.", "r²SCAN's large moments can open a gap in a chalcogenide or pnictide of Fe, Co or Ni that is really a metal, as FeSe is, though a real gap may also be over twice as wide.", "r²SCAN can choose the wrong magnetic order, or give one to a crystal that really has none."], "values": {"band_gap_eV": 1.78, "gap_type": "indirect", "least_direct_gap_eV": 1.83}, "structure": {"cell": {"a": 7.327, "c": 10.24}, "sites": [["Co", "4a", 0, 0.2436, 0], ["Fe", "4c", 0.2497, 0.2497, 0.375], ["Al", "4b", 0.5, 0.2419, 0], ["Se", "8d", 0.0178, 0.2363, 0.7647], ["Se", "8d", 0.2391, 0.4728, 0.997]], "relaxed_in": "r²SCAN", "starting_structure": "a calculated one from the Open Quantum Materials Database"}, "ground_state": {"method": "r²SCAN", "program": "dft", "energy_above_hull_meV_per_atom": 49, "band_gap_eV": 0.41, "magnetic_order": "antiferromagnetic"}, "run_times": {"this_property": ["HSE06 single point with band energies (56 atoms, 4 k-points, bands at 3 k-points, spin-polarised): 6.3 min on 32 vCPUs (Intel Xeon)."]}}